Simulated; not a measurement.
{"material": "amorphous Mg₁O₀.₈₆N₀.₁ on 4H-SiC", "family": "amorphous insulators on GaN and silicon carbide", "design": {"channel": "4H-SiC", "host": "Mg", "guest": "Mg", "share": 0.3, "nitrogen": 0.1}, "what": "one cell of amorphous Mg₁O₀.₈₆N₀.₁", "formula": "Mg68N6O59", "method": "Quenched from the melt with the learned potential PET-MAD, which also gave the vibrations, and relaxed with its cell in r²SCAN (our DFT code). The gap with vibrations is from one snapshot, so its difference from the gap at rest is noisy. A gap is at Γ. It passes over one filled level for every 20 anions, and up to as many empty ones that are spread over fewer than ten atoms. The optical permittivity is from r²SCAN in VASP.", "check_against_measurements": {"summary": "Barriers for holes were compared with 18 photoemission values from three groups, mostly of simple oxides on GaN. A change of insulator within one group's values was 0.63 eV off, against 1.03 eV for predicting no change, but among the metal oxides alone it was hardly better than predicting no change. Barriers for electrons failed the same check (1.6 eV off, no better than no change), and oxynitrides, the interface's own dipole and the other properties are unchecked.", "properties": {"barrier for holes": {"bar": "missed, with an error in a change of 0.63 eV, where 0.5 was allowed and predicting no change gives 1.03", "least_change_taken_as_resolved": "0.65 eV"}}, "failed": {"barrier for electrons": "an error in a change of 1.63 eV, against a bar of 0.50 and 1.60 for predicting no change"}}, "known_limit": "Against 12 measured cases on GaN and SiC, ten of this method's conduction edges were within about 0.8 eV, as often high as low. MgO's was about 3 eV too low, and that of an oxide of Al and Ti 1.5 eV too high. So a change in the barrier for electrons between insulators was no better than predicting none.", "caveats": ["By our own rule, a cell is partly crystallised if its cations' strongest Bragg peak is over half a perfect crystal's. Glassy ones have 0.15 to 0.4 of it, and some lie between.", "The hybrid's gaps of these glasses can miss those of real films by about 2 eV either way. Silica's is 9.9 eV against a measured 8.9 (Afanas'ev and Stesmans, 2000), and MgO's barriers on GaN are 2.3 eV for holes and 0.1 for electrons, against a measured 1.2 and 2.8 (Supardan and colleagues, 2019)."], "quench_ps": 13.8, "partly_crystallised": false, "density_g_cm3": 2.754, "optical_permittivity_zz": 3.075, "gap_ev": {"r2scan": 2.218, "hse06": 3.002, "dielectric_dependent_pbe0": 4.322, "dielectric_dependent_pbe0_with_vibrations": 4.297}, "cations": {"Mg": {"anions_around": 4.426, "median_bond_angstrom": 2.034}}, "largest_force_left_ev_angstrom": 0.014, "structure_from_learned_potential": {"lattice_angstrom": [[11.747, 0.0, 0.0], [0.0, 11.747, 0.0], [0.0, 0.0, 11.747]], "sites_fractional": [["Mg", 0.465, 0.6, 0.1942], ["O", 0.0342, 0.5096, 0.1373], ["Mg", 0.6639, 0.0152, 0.9855], ["Mg", 0.9548, 0.982, 0.5557], ["O", 0.1741, 0.8414, 0.1137], ["Mg", 0.2404, 0.4173, 0.747], ["Mg", 0.0158, 0.3424, 0.1246], ["O", 0.9801, 0.5133, 0.84], ["O", 0.0656, 0.8689, 0.6042], ["O", 0.7519, 0.0208, 0.7924], ["O", 0.5367, 0.3652, 0.5269], ["Mg", 0.0307, 0.8233, 0.9109], ["Mg", 0.6942, 0.4483, 0.0709], ["Mg", 0.5046, 0.2783, 0.9225], ["N", 0.0701, 0.7165, 0.3385], ["O", 0.1996, 0.5703, 0.6849], ["Mg", 0.203, 0.0519, 0.4916], ["Mg", 0.6824, 0.46, 0.8431], ["Mg", 0.9999, 0.3426, 0.8657], ["O", 0.9597, 0.7247, 0.0264], ["Mg", 0.2679, 0.9316, 0.2267], ["Mg", 0.3704, 0.0496, 0.7718], ["Mg", 0.808, 0.148, 0.6993], ["O", 0.4438, 0.1804, 0.6981], ["O", 0.0104, 0.9874, 0.4019], ["Mg", 0.8116, 0.7445, 0.9625], ["Mg", 0.2597, 0.702, 0.3292], ["Mg", 0.6209, 0.0305, 0.3058], ["Mg", 0.9676, 0.1452, 0.3902], ["Mg", 0.7973, 0.2525, 0.9586], ["Mg", 0.8182, 0.0385, 0.1689], ["Mg", 0.9332, 0.7835, 0.6556], ["Mg", 0.6132, 0.3492, 0.3605], ["N", 0.3997, 0.7593, 0.2357], ["Mg", 0.9326, 0.5454, 0.0037], ["O", 0.1608, 0.3265, 0.0402], ["O", 0.6665, 0.1795, 0.6213], ["O", 0.4492, 0.0088, 0.2803], ["O", 0.3181, 0.5106, 0.1682], ["N", 0.1397, 0.2746, 0.7711], ["Mg", 0.5862, 0.0896, 0.7567], ["O", 0.5097, 0.85, 0.4954], ["O", 0.3276, 0.7736, 0.6806], ["O", 0.2963, 0.3733, 0.5921], ["O", 0.6524, 0.7648, 0.6672], ["O", 0.6457, 0.9716, 0.1482], ["O", 0.5409, 0.1093, 0.9215], ["O", 0.1476, 0.4519, 0.365], ["Mg", 0.8553, 0.9209, 0.3594], ["Mg", 0.3298, 0.6351, 0.5977], ["O", 0.2272, 0.0438, 0.6707], ["O", 0.6586, 0.3358, 0.9453], ["Mg", 0.7149, 0.5755, 0.3058], ["Mg", 0.4086, 0.1642, 0.3296], ["Mg", 0.5082, 0.1946, 0.5432], ["O", 0.2778, 0.0992, 0.9019], ["Mg", 0.4851, 0.5212, 0.4641], ["Mg", 0.7451, 0.1712, 0.4659], ["Mg", 0.0403, 0.5377, 0.693], ["O", 0.4024, 0.2533, 0.0596], ["O", 0.0428, 0.9974, 0.9042], ["Mg", 0.2007, 0.8793, 0.6983], ["O", 0.5288, 0.5048, 0.0631], ["Mg", 0.0383, 0.2606, 0.6197], ["N", 0.7399, 0.4845, 0.684], ["O", 0.6665, 0.8379, 0.949], ["Mg", 0.4452, 0.4025, 0.6706], ["Mg", 0.9325, 0.6849, 0.4487], ["O", 0.8752, 0.7828, 0.8082], ["O", 0.8771, 0.5439, 0.3747], ["O", 0.2976, 0.2814, 0.2868], ["Mg", 0.842, 0.597, 0.7806], ["Mg", 0.4375, 0.3889, 0.1489], ["O", 0.8052, 0.1005, 0.0224], ["Mg", 0.1871, 0.4995, 0.0687], ["Mg", 0.4033, 0.9535, 0.4332], ["N", 0.7522, 0.5817, 0.9488], ["O", 0.8927, 0.2149, 0.8207], ["O", 0.1174, 0.1926, 0.4853], ["O", 0.3215, 0.5851, 0.4397], ["O", 0.1858, 0.8288, 0.8576], ["O", 0.877, 0.8831, 0.1975], ["Mg", 0.6818, 0.8144, 0.5097], ["Mg", 0.1424, 0.2917, 0.3571], ["O", 0.2491, 0.6049, 0.9582], ["Mg", 0.2846, 0.2107, 0.6262], ["O", 0.988, 0.2742, 0.2789], ["Mg", 0.6823, 0.3502, 0.601], ["Mg", 0.7177, 0.8581, 0.7849], ["N", 0.3892, 0.3923, 0.8412], ["Mg", 0.1995, 0.968, 0.9976], ["Mg", 0.6341, 0.6063, 0.6205], ["Mg", 0.0231, 0.7875, 0.1712], ["Mg", 0.2656, 0.2745, 0.9125], ["Mg", 0.4045, 0.5347, 0.9423], ["O", 0.4995, 0.9401, 0.7634], ["O", 0.4868, 0.4523, 0.3062], ["Mg", 0.8941, 0.0584, 0.8919], ["Mg", 0.3986, 0.0846, 0.0231], ["O", 0.9005, 0.138, 0.5631], ["Mg", 0.539, 0.7589, 0.354], ["Mg", 0.2519, 0.6845, 0.8141], ["Mg", 0.3088, 0.452, 0.3228], ["Mg", 0.0403, 0.553, 0.2942], ["O", 0.0219, 0.4193, 0.5789], ["O", 0.4564, 0.6966, 0.9425], ["Mg", 0.487, 0.8948, 0.1621], ["Mg", 0.8564, 0.3782, 0.3183], ["Mg", 0.721, 0.825, 0.1926], ["O", 0.4751, 0.5676, 0.6295], ["Mg", 0.2532, 0.2275, 0.1374], ["O", 0.8534, 0.842, 0.5139], ["O", 0.774, 0.338, 0.4589], ["O", 0.3641, 0.1153, 0.4843], ["O", 0.2521, 0.0674, 0.1331], ["O", 0.6388, 0.6811, 0.1902], ["Mg", 0.3094, 0.7505, 0.0487], ["O", 0.8021, 0.0849, 0.3322], ["O", 0.2464, 0.9156, 0.3992], ["O", 0.7179, 0.4187, 0.2359], ["Mg", 0.1, 0.8523, 0.4317], ["O", 0.398, 0.9146, 0.0243], ["O", 0.9005, 0.3653, 0.0121], ["Mg", 0.8666, 0.4757, 0.5448], ["Mg", 0.6049, 0.6571, 0.0116], ["Mg", 0.1365, 0.1052, 0.8099], ["O", 0.6835, 0.8694, 0.3505], ["O", 0.9266, 0.6292, 0.6115], ["Mg", 0.4932, 0.851, 0.9051], ["Mg", 0.4861, 0.8167, 0.6543], ["O", 0.6259, 0.6333, 0.4424], ["O", 0.5814, 0.1809, 0.3813], ["Mg", 0.1798, 0.4709, 0.5233]]}, "structure_after_r2scan": {"lattice_angstrom": [[11.658, 0.004, -0.192], [0.004, 11.838, 0.055], [-0.192, 0.055, 11.715]], "sites_fractional": [["Mg", 0.4578, 0.605, 0.1867], ["O", 0.0346, 0.5095, 0.1363], ["Mg", 0.665, 0.0136, 0.983], ["Mg", 0.9625, 0.9823, 0.567], ["O", 0.1626, 0.8499, 0.1011], ["Mg", 0.24, 0.4133, 0.7396], ["Mg", 0.0134, 0.3442, 0.1283], ["O", 0.9804, 0.5119, 0.842], ["O", 0.0705, 0.8627, 0.6136], ["O", 0.7533, 0.0196, 0.7943], ["O", 0.5352, 0.3608, 0.5233], ["Mg", 0.0572, 0.8233, 0.9423], ["Mg", 0.6999, 0.4454, 0.0675], ["Mg", 0.5028, 0.2798, 0.924], ["N", 0.0678, 0.717, 0.3425], ["O", 0.1991, 0.5681, 0.6791], ["Mg", 0.1962, 0.0466, 0.4814], ["Mg", 0.6808, 0.4622, 0.8415], ["Mg", 0.0001, 0.3419, 0.8711], ["O", 0.9592, 0.7256, 0.0338], ["Mg", 0.2724, 0.9246, 0.2226], ["Mg", 0.374, 0.0625, 0.7761], ["Mg", 0.8117, 0.146, 0.7019], ["O", 0.444, 0.187, 0.691], ["O", 0.0219, 0.9909, 0.4151], ["Mg", 0.8132, 0.7441, 0.9596], ["Mg", 0.2599, 0.7101, 0.3354], ["Mg", 0.6201, 0.028, 0.3058], ["Mg", 0.969, 0.1462, 0.396], ["Mg", 0.7961, 0.2495, 0.9588], ["Mg", 0.8171, 0.0403, 0.1736], ["Mg", 0.9361, 0.7805, 0.6609], ["Mg", 0.6111, 0.3468, 0.3607], ["N", 0.3921, 0.7614, 0.2319], ["Mg", 0.9293, 0.5453, 0.0033], ["O", 0.1544, 0.3249, 0.037], ["O", 0.6683, 0.1769, 0.6201], ["O", 0.4502, 0.0018, 0.2781], ["O", 0.3204, 0.5028, 0.1582], ["N", 0.1344, 0.278, 0.7709], ["Mg", 0.5887, 0.0917, 0.7546], ["O", 0.5098, 0.8482, 0.4931], ["O", 0.3291, 0.7701, 0.6778], ["O", 0.2922, 0.3713, 0.5863], ["O", 0.6484, 0.7641, 0.6679], ["O", 0.6457, 0.973, 0.1472], ["O", 0.5394, 0.1112, 0.9182], ["O", 0.1469, 0.4531, 0.3601], ["Mg", 0.8573, 0.9233, 0.367], ["Mg", 0.333, 0.6316, 0.5971], ["O", 0.2276, 0.0452, 0.6714], ["O", 0.6579, 0.3355, 0.9407], ["Mg", 0.7044, 0.5719, 0.3045], ["Mg", 0.4039, 0.157, 0.3195], ["Mg", 0.5067, 0.1932, 0.5365], ["O", 0.2798, 0.1079, 0.9046], ["Mg", 0.4847, 0.5179, 0.4651], ["Mg", 0.7455, 0.1711, 0.4669], ["Mg", 0.0387, 0.5328, 0.6935], ["O", 0.411, 0.2527, 0.0688], ["O", 0.0511, 0.997, 0.9027], ["Mg", 0.209, 0.8816, 0.7071], ["O", 0.5323, 0.5069, 0.0621], ["Mg", 0.0381, 0.2648, 0.6182], ["N", 0.7404, 0.4831, 0.6833], ["O", 0.6658, 0.8389, 0.9485], ["Mg", 0.4438, 0.3914, 0.6699], ["Mg", 0.9305, 0.6825, 0.4486], ["O", 0.868, 0.7762, 0.8057], ["O", 0.8726, 0.5445, 0.3722], ["O", 0.2957, 0.2818, 0.2884], ["Mg", 0.8414, 0.5983, 0.7802], ["Mg", 0.4477, 0.3918, 0.1493], ["O", 0.8081, 0.098, 0.0244], ["Mg", 0.1833, 0.4991, 0.063], ["Mg", 0.4031, 0.9521, 0.4308], ["N", 0.7518, 0.5824, 0.949], ["O", 0.8932, 0.212, 0.8277], ["O", 0.1234, 0.1954, 0.4891], ["O", 0.3218, 0.5864, 0.4374], ["O", 0.204, 0.8248, 0.8666], ["O", 0.8786, 0.8871, 0.2057], ["Mg", 0.6824, 0.8129, 0.511], ["Mg", 0.1439, 0.2939, 0.359], ["O", 0.2437, 0.6035, 0.953], ["Mg", 0.2805, 0.2077, 0.6076], ["O", 0.9855, 0.2742, 0.2825], ["Mg", 0.682, 0.3481, 0.6017], ["Mg", 0.717, 0.8582, 0.7841], ["N", 0.3859, 0.3913, 0.8424], ["Mg", 0.2051, 0.9841, 0.0005], ["Mg", 0.6316, 0.6064, 0.6223], ["Mg", 0.0194, 0.7922, 0.1791], ["Mg", 0.26, 0.2791, 0.9096], ["Mg", 0.4008, 0.5327, 0.9446], ["O", 0.4971, 0.9445, 0.7607], ["O", 0.4895, 0.4581, 0.3063], ["Mg", 0.8985, 0.0556, 0.8972], ["Mg", 0.4062, 0.0884, 0.0278], ["O", 0.9057, 0.1379, 0.5684], ["Mg", 0.5366, 0.7576, 0.3528], ["Mg", 0.2545, 0.6794, 0.8074], ["Mg", 0.3079, 0.4534, 0.3165], ["Mg", 0.0372, 0.5559, 0.292], ["O", 0.0191, 0.4209, 0.5728], ["O", 0.452, 0.698, 0.9422], ["Mg", 0.4878, 0.8901, 0.159], ["Mg", 0.8551, 0.3788, 0.321], ["Mg", 0.7224, 0.8265, 0.1946], ["O", 0.4754, 0.5571, 0.6313], ["Mg", 0.2555, 0.2315, 0.1361], ["O", 0.8553, 0.8466, 0.5201], ["O", 0.773, 0.3369, 0.4602], ["O", 0.3608, 0.1101, 0.4764], ["O", 0.2587, 0.0708, 0.1405], ["O", 0.6339, 0.6864, 0.1907], ["Mg", 0.2994, 0.758, 0.0283], ["O", 0.8048, 0.0846, 0.3375], ["O", 0.2469, 0.9049, 0.3969], ["O", 0.714, 0.4155, 0.2348], ["Mg", 0.1012, 0.8469, 0.4426], ["O", 0.3967, 0.9195, 0.0209], ["O", 0.8934, 0.3665, 0.0163], ["Mg", 0.861, 0.478, 0.5437], ["Mg", 0.6052, 0.6563, 0.0111], ["Mg", 0.1368, 0.1091, 0.8053], ["O", 0.684, 0.8691, 0.3515], ["O", 0.9257, 0.6289, 0.6106], ["Mg", 0.4897, 0.852, 0.9025], ["Mg", 0.4851, 0.8215, 0.6524], ["O", 0.6253, 0.6327, 0.444], ["O", 0.5804, 0.1781, 0.3783], ["Mg", 0.177, 0.4756, 0.5188]]}, "run_times": ["r²SCAN and HSE06 on the channel's crystal in our DFT code (8 atoms): 8 s on 16 vCPUs (Intel Xeon).", "melt, quench and vibrations of the glass with PET-MAD, 6 runs (133 atoms): 2,557 to 3,021 s each on 4 vCPUs (AMD EPYC).", "r²SCAN relaxation of the glass in our DFT code, 6 runs (133 atoms): 213 to 528 s each on 16 vCPUs (AMD EPYC).", "levels of the glass in our DFT code, once with HSE06 and twice with dielectric-dependent PBE0, 6 runs (133 atoms): 305 to 602 s each on 16 vCPUs (AMD EPYC).", "melt and quench of the insulator on the channel with PET-MAD, 10 runs (306 atoms): 1,238 to 1,796 s each on 16 vCPUs (AMD EPYC).", "r²SCAN relaxation of the stack in our DFT code, 10 runs (402 atoms): 287 to 547 s each on 16 vCPUs (Intel Xeon)."]}